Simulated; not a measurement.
{"formula": "SrCdMn2Cl8", "space_group": "P2/m", "property": "magnetic ground state among collinear orders", "method": {"name": "r²SCAN+U+rVV10 (U = 1.7 eV on Mn)", "program": "dft", "known_error": "On oxides and halides with a U in our tests, it told rightly whether a magnet has a net moment or is an antiferromagnet in 158 of 184, missed measured ordered moments by 0.3 μB on average, and gave an order to 10 of 11 that really have none. Its competing phases and elements may have used any of our builds. Put on one zero, their energies agreed within 0.13 meV per atom in nine of ten, but about one magnetic run in fifty ended in another state."}, "notes": ["The moments are spins alone, and a site's is that within a sphere whose radius is about 0.4 of its atom's shortest bond.", "A label such as Cl2 counts that element's sites, in the structure's order.", "In our tests on five chlorides and bromides, the gap in r²SCAN with a U was up to 1.5 eV too narrow."], "caution": "Some of these results are doubtful; see the notes after them.", "structure": {"cell": {"a": 6.017, "b": 7.859, "c": 6.315, "beta": 90.73}, "sites": [["Sr", "1a", 0, 0, 0], ["Cd", "1b", 0, 0.5, 0], ["Mn", "2l", 0.5, 0.2582, 0.5], ["Cl", "2m", 0.2785, 0, 0.6378], ["Cl", "2n", 0.2651, 0.5, 0.6554], ["Cl", "4o", 0.2572, 0.2693, 0.17]], "relaxed_in": "r²SCAN+U+rVV10 (U = 1.7 eV on Mn)", "starting_structure": "a calculated one from the Alexandria database"}, "values": {"magnetic_order": "antiferromagnetic", "kind_of_order_is_decided_in_this_method": true, "net_moment_μB_per_formula_unit": 0.0, "site_moments_μB": {"Mn": [4.5, -4.5], "Cl2": [0.04, -0.04]}, "list_of_orders": [{"order": "the ground state's order (spins opposed in none of the Mn–Mn pairs at 3.80 Å, all at 4.06 Å, all at 6.02 Å and all at 6.32 Å)", "energy_meV_per_magnetic_atom": -1.3}, {"order": "spins opposed in none of the Mn–Mn pairs at 3.80 Å, none at 4.06 Å, all at 6.02 Å and all at 6.32 Å", "energy_meV_per_magnetic_atom": -1.3}, {"order": "spins opposed in none of the Mn–Mn pairs at 3.80 Å, none at 4.06 Å, none at 6.02 Å and all at 6.32 Å", "energy_meV_per_magnetic_atom": -1.2}, {"order": "spins opposed in none of the Mn–Mn pairs at 3.80 Å, all at 4.06 Å, none at 6.02 Å and all at 6.32 Å", "energy_meV_per_magnetic_atom": -1.2}, {"order": "spins opposed in all of the Mn–Mn pairs at 3.80 Å, none at 4.06 Å, all at 6.02 Å and none at 6.32 Å", "energy_meV_per_magnetic_atom": -0.8}, {"order": "parallel spins", "energy_meV_per_magnetic_atom": 0}]}, "ground_state": {"method": "r²SCAN+U+rVV10", "program": "dft", "energy_above_hull_meV_per_atom": 53}, "notes_on_the_results": {"notes": ["By their coarse meshes of k-points, the list's energies can be several meV off.", "Spins are parallel out to 3.80 Å, and opposed in all of the Mn–Mn pairs at 4.06 Å. The spins form (1 1 −1) layers 2.0 Å apart, two up and two down.", "This is the lowest state found from 16 collinear starts. The list's distances and energies, per Mn, are from rougher runs with fewer k-points, on the structure relaxed from parallel spins. With the full k-points, and relaxed only where that promised a gain, this state lies 1.3 meV per Mn below parallel spins. Relaxing this order promised next to no gain, so its structure is the one to which the parallel start relaxed. The list leaves out further states, from −1.2 up."]}}